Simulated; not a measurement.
{"formula": "Ca12Al14O33", "space_group": "I-4", "property": "the optical frequencies, with the atoms that move in each", "method": {"name": "lattice dynamics at Γ, starting from the crystal as relaxed in MS2", "program": "VASP 6.6.1", "run_in": "MS2", "as_run": ["VASP calculated the vibrations at Γ from displacements in MS2, for the relaxed crystal."], "in_general": "The harmonic frequencies at the zone centre of the primitive cell are calculated in the ground state's own method and magnetic order, for a metal or an insulator. They leave out the longitudinal shift, anharmonicity and the rest of the zone, so they can't show that a crystal is stable. Against 15 or more crystals' measurements, r²SCAN's and HSE06's highest frequency was typically 2 or 3% off, more if soft. Our DFT code gives the force constants, or VASP the forces on displaced atoms, from which our own scripts take them. The scripts impose the crystal's symmetry and the acoustic sum rule, and find the modes.", "caveats": ["The real crystal has an extra oxide ion in a sixth of its cages, at random. This is an ordered model of it."]}, "notes": ["VASP calculated the vibrations at Γ from displacements in MS2, for the relaxed crystal."], "values": {"lowest_optical_vibration_at_Γ_in_cm⁻¹": 25, "highest_vibration_at_Γ_without_the_longitudinal_shift_in_cm⁻¹": 932}, "structure": {"cell": {"a": 11.998, "c": 11.902}, "sites": [["Ca", "4e", 0, 0, 0.3212], ["Ca", "4f", 0, 0.5, 0.5141], ["Ca", "8g", 0.1115, 0.2469, 0.1228], ["Ca", "8g", 0.1352, 0.7541, 0.6232], ["Al", "2a", 0, 0, 0], ["Al", "2c", 0, 0.5, 0.25], ["Al", "8g", 0.0164, 0.769, 0.8569], ["Al", "8g", 0.0179, 0.7307, 0.3925], ["Al", "8g", 0.1259, 0.2503, 0.6256], ["O", "2b", 0, 0, 0.5], ["O", "8g", 0.0353, 0.1921, 0.7234], ["O", "8g", 0.0371, 0.308, 0.5251], ["O", "8g", 0.0577, 0.5973, 0.3412], ["O", "8g", 0.0594, 0.8933, 0.9207], ["O", "8g", 0.0676, 0.3182, 0.9366], ["O", "8g", 0.0693, 0.1936, 0.3068], ["O", "8g", 0.1474, 0.7116, 0.8162], ["O", "8g", 0.1534, 0.7795, 0.4272]], "relaxed_in": "MS2", "starting_structure": "a calculated one from the Alexandria database"}, "notes_on_the_results": {"notes": ["Optical vibrations at Γ in cm⁻¹, each with the element that has the largest share of its kinetic energy: 25 (×2, 78% O), 70 (71% Ca), 74 (×2, 75% O), 102 (46% O), 122 (×2, 52% O), 135 (×2, 52% Ca), 136 (53% O), 141 (47% Ca), 145 (67% Ca), 152 (×2, 42% O), 155 (46% Ca), 155 (57% Ca), 157 (×2, 62% Ca), 159 (44% O), 161 (48% Ca), 168 (×2, 76% Ca), 170 (67% Ca), 175 (45% Ca), 176 (×2, 47% Ca), 179 (58% Ca), 180 (46% Ca), 183 (57% Ca), 184 (×2, 47% Ca), 185 (75% Ca), 188 (45% O), 192 (×2, 56% Ca), 205 (×2, 69% Ca), 208 (53% O), 209 (55% O), 214 (×2, 48% O), 219 (50% Ca), 224 (×2, 51% O), 234 (46% O), 236 (×2, 49% O), 237 (50% O), 239 (70% O), 245 (65% Ca), 247 (69% O), 250 (48% O), 251 (×2, 53% Ca), 260 (×2, 58% O), 260 (67% Ca), 261 (47% Ca), 264 (×2, 59% Ca), 267 (55% O), 270 (63% O), 271 (×2, 57% O), 272 (61% O), 277 (65% O), 279 (×2, 58% O), 282 (45% O), 291 (×2, 57% O), 292 (59% O), 295 (68% O), 302 (72% O), 306 (×2, 64% O), 309 (77% O), 312 (78% O), 316 (×2, 68% O), 322 (81% O), 333 (87% O), 336 (×2, 54% O), 342 (69% O), 345 (47% O), 347 (×2, 48% O), 348 (49% O), 356 (×2, 54% O), 358 (67% O), 375 (68% O), 379 (×2, 75% O), 385 (77% O), 386 (80% O), 396 (×2, 62% O), 400 (80% O), 406 (67% O), 406 (76% O), 408 (×2, 76% O), 412 (72% O), 415 (×2, 76% O), 419 (76% O), 429 (77% O), 434 (×2, 78% O), 435 (76% O), 437 (81% O), 443 (60% O), 451 (×2, 60% O), 503 (×2, 58% O), 511 (64% O), 514 (69% O), 517 (61% O), 537 (61% O), 557 (70% O), 569 (×2, 61% O), 571 (62% O), 575 (55% Al), 585 (×2, 51% Al), 593 (64% O), 603 (×2, 65% Al), 606 (56% Al), 617 (59% Al), 617 (×2, 69% Al), 628 (67% Al), 632 (71% Al), 638 (58% Al), 648 (×2, 64% Al), 772 (71% O), 782 (×2, 58% O), 784 (59% O), 815 (62% O), 815 (×2, 66% O), 820 (75% O), 825 (×2, 71% O), 826 (74% O), 838 (×2, 74% O), 845 (73% O), 854 (56% O), 854 (72% O), 855 (×2, 73% O), 856 (71% O), 877 (79% O), 885 (84% O), 886 (×2, 77% O), 887 (85% O), 894 (85% O), 899 (×2, 81% O), 917 (82% O), 919 (76% O), 929 (×2, 75% O), 932 (74% O). In a polar crystal these are the transverse frequencies.", "Each element's frequency in cm⁻¹, if one of its atoms moved in every primitive cell, all in step, with the other atoms held, as a root mean square over sites and directions: Ca 233, Al 546 and O 522. The root mean square of all the frequencies at Γ, with the three acoustic ones as zero, is 484 cm⁻¹."]}, "run_times": {"this_calculation": ["VASP, MS2 forces in one displaced cell for Γ phonons, 98 runs (59 atoms, 3×3×3 k-mesh): 19 to 56 min each on 16 vCPUs, summing to 61 h."]}}